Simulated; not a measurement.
{"formula": "Li2Pb3PaS6", "space_group": "C2/m", "property": "electric field gradients and quadrupole couplings", "method": {"name": "r²SCAN", "program": "dft", "known_error": "In our tests on 74 crystals, none a known magnet or with a U, 83 quadrupole couplings lay typically 10% from the measured ones, but small ones can be far off, and in four salts with nearly degenerate d orbitals Fe's Mössbauer splittings were mostly 1.6 to 3 times too large."}, "notes": ["The gradients are for atoms at rest. Vzz is the tensor's principal value of largest size. A coupling is the size of eQVzz/h, for the isotope's tabulated quadrupole moment Q (Stone, IAEA, INDC(NDS)-0833, 2021). A site's number counts its element's sites in the structure's order.", "Spin–orbit coupling is left out, which can move the gradients at and beside Pb and Pa. In our tests it moved some heavy elements' by next to nothing, and Bi's in Bi₂Se₃ by over half.", "We haven't compared a gradient at Pb1 and Pb2 with measurement, so the known error doesn't cover it.", "The gradients are those of the magnetic state, whose order, uneven filling of the orbitals or slight distortion can give a site a gradient or an asymmetry that the structure's symmetry forbids. Where it makes a site's atoms differ, the largest is given. An NQR line leaves out the hyperfine field of that order, which would split it.", "The remaining notes are on the crystal's structure and ground state.", "Few compounds of Pa have been made, so a missing competing phase is likelier than usual.", "A partly filled 5f shell has several states in r²SCAN, and a calculation can end in one that is up to 0.1 eV per atom above the lowest, with another gap and another ranking of the magnetic orders.", "r²SCAN puts the filled 5f levels of protactinium too high and the empty ones too low, so the real gap may be much wider than r²SCAN's.", "The ground state's two gaps alone don't show whether spin–orbit coupling has inverted the bands.", "With spin–orbit coupling a gap in r²SCAN is usually too narrow, unless the bands are inverted, so it needn't be nearer the real one than the gap without.", "r²SCAN can choose the wrong magnetic order, or give one to a crystal that really has none."], "caution": "Some of these results are doubtful; see the notes after them.", "structure": {"cell": {"a": 6.967, "b": 12.176, "c": 7.151, "beta": 108.02}, "sites": [["Li", "4g", 0, 0.1818, 0], ["Pb", "2c", 0, 0, 0.5], ["Pb", "4h", 0, 0.3332, 0.5], ["Pa", "2b", 0, 0.5, 0], ["S", "4i", 0.2617, 0, 0.243], ["S", "8j", 0.2398, 0.3391, 0.221]], "relaxed_in": "r²SCAN", "starting_structure": "a calculated one from the Alexandria database"}, "values": {"sites": {"Li": {"Vzz_1e21_V_per_m2": -0.031, "asymmetry": 0.3, "Vzz_axis": "at 76° to its shortest bond (to S)", "isotope": "7Li", "quadrupole_coupling_size_MHz": 0.03, "highest_NQR_line_MHz": 0.015}, "Pb1": {"Vzz_1e21_V_per_m2": 5.87, "asymmetry": 0.45}, "Pb2": {"Vzz_1e21_V_per_m2": 2.27, "asymmetry": 0.33}, "Pa": {"Vzz_1e21_V_per_m2": null}, "S1": {"Vzz_1e21_V_per_m2": -2.05, "asymmetry": 0.48, "isotope": "33S", "quadrupole_coupling_size_MHz": 3.44, "highest_NQR_line_MHz": 1.78}, "S2": {"Vzz_1e21_V_per_m2": -2.23, "asymmetry": 0.82, "isotope": "33S", "quadrupole_coupling_size_MHz": 3.74, "highest_NQR_line_MHz": 2.07}}}, "ground_state": {"method": "r²SCAN", "program": "dft", "energy_above_hull_meV_per_atom": 33, "magnetic_order": "ferromagnetic", "kind_of_order_is_decided_in_this_method": false}, "notes_on_the_results": {"notes": ["In 10²¹ V/m², Vzz comes out as +4.28 (asymmetry 0.49) at Pa. That isn't given as a value, since the f shell may be partly filled, and this calculation can't be relied on for which of its orbitals are filled.", "Where the asymmetry is near 1, Vzz's sign and axis say little.", "The remaining notes are on the crystal's structure and ground state.", "The ground state's moments on protactinium are the spins alone, without the orbital moments that spin–orbit coupling brings. The real moments on protactinium, and their order, may be quite different, or they may vanish.", "The magnetic order is undecided, since the lowest states are too close to rank with confidence.", "The gap depends on the order: in r²SCAN and on the same k-points, another state, with opposed spins and no net moment, has a gap that is 0.05 eV wider."]}, "run_times": {"this_property": ["r²SCAN single point with electric field gradients (12 atoms, 160 k-points, spin-polarised): 18 s on 16 vCPUs (AMD EPYC)."]}}